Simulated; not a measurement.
{"formula": "Sc2MgZn3", "space_group": "P-3m1", "property": "relaxed structure and formation energy", "method": {"name": "r²SCAN", "program": "dft", "known_error": "On alloys and other crystals with few anions or none in our tests, it missed measured formation enthalpies by 0.05 eV per atom and volumes by 1.5% on average. Its competing phases and elements may have used any of our builds. Put on one zero, their energies agreed within 0.13 meV per atom in nine of ten, but about one magnetic run in fifty ended in another state."}, "notes": ["A learned potential took the relaxation's first steps, and DFT finished it. No distortion of lower symmetry was looked for, except any that an order of spins or orbitals brings, so the crystal may be unstable against one.", "The hull is built from a list of measured and predicted phases of these elements, in the same method. Most of those were relaxed by a learned potential and then loosely by DFT, which in a few left the potential's cell as it was.", "In our tests the cohesive energies of 22 transition metals missed by 0.4 eV per atom on average, and a compound carries its elements' errors in proportion.", "The states at the Fermi level are averaged over about 0.1 eV.", "A label such as Sc1 counts that element's sites, in the structure's order.", "The formation energy is relative to hcp Sc (ferromagnetic in r²SCAN, unlike the real metal; the moments lower that metal by about 40 meV per Sc atom), hcp Mg and hcp Zn."], "values": {"formation_energy_eV_per_atom": -0.35, "energy_above_hull_meV_per_atom": 6, "cohesive_energy_eV_per_atom": 2.71, "band_gap_eV": 0.0, "states_at_fermi_level_per_eV_per_atom": 0.54, "unenhanced_sommerfeld_coefficient_mJ_per_K2_per_mol_of_atoms": 1.27, "density_g_per_cm3": 4.81, "volume_Å3_per_atom": 17.85, "magnetic_order": "none", "dimensions_of_bonding": 3, "is_polar": false, "nearest_neighbours_Å": {"Sc–Zn": 2.82, "Mg–Zn": 2.83}, "neighbours": {"Sc1": "8 Zn (6 at 2.85 and 2 at 2.86 Å) and 6 Sc at 3.33 Å", "Sc2": "8 Zn (6 at 2.84 and 2 at 2.86 Å) and 6 Mg at 3.29 Å", "Sc3": "8 Zn at 2.82 to 2.90 Å, 3 Mg at 3.26 Å and 3 Sc at 3.33 Å", "Mg": "8 Zn (1 at 2.83, 6 at 2.85 and 1 at 2.88 Å) and 6 Sc (3 at 3.26 and 3 at 3.29 Å)", "Zn1": "5 Sc (3 at 2.83 and 2 at 2.86 Å), 3 Mg at 2.85 Å and 6 Zn (3 at 3.30 and 3 at 3.31 Å)", "Zn2": "4 Sc (1 at 2.82 and 3 at 2.84 Å), 4 Mg (1 at 2.83 and 3 at 2.85 Å) and 6 Zn (3 at 3.27 and 3 at 3.31 Å)", "Zn3": "7 Sc (3 at 2.85, 3 at 2.87 and 1 at 2.90 Å), 1 Mg at 2.88 Å and 6 Zn (3 at 3.28 and 3 at 3.30 Å)"}, "lowest_mixture_of_other_formulas": [{"formula": "ScMgZn2", "space_group": "Fm-3m", "share_of_atoms": 0.667, "formation_energy_eV_per_atom": -0.33, "structure_is_from": "the Materials Project"}, {"formula": "ScZn", "space_group": "Pm-3m", "share_of_atoms": 0.333, "formation_energy_eV_per_atom": -0.407, "structure_is_from": "the Materials Project"}], "energy_above_that_mixture_meV_per_atom": 6}, "structure": {"cell": {"a": 4.651, "c": 11.435}, "sites": [["Sc", "1a", 0, 0, 0], ["Sc", "1b", 0, 0, 0.5], ["Sc", "2d", "1/3", "2/3", 0.1717], ["Mg", "2d", "1/3", "2/3", 0.666], ["Zn", "2c", 0, 0, 0.2501], ["Zn", "2d", "1/3", "2/3", 0.4187], ["Zn", "2d", "1/3", "2/3", 0.9176]], "relaxed_in": "r²SCAN", "before_relaxation": {"source": "a calculated one from the Alexandria database", "space_group": "P-3m1", "cell": {"a": 4.68, "c": 11.539}, "sites": [["Sc", "1a", 0, 0, 0], ["Sc", "1b", 0, 0, 0.5], ["Sc", "2d", "1/3", "2/3", 0.1719], ["Mg", "2d", "1/3", "2/3", 0.6657], ["Zn", "2c", 0, 0, 0.2501], ["Zn", "2d", "1/3", "2/3", 0.4188], ["Zn", "2d", "1/3", "2/3", 0.9185]]}}, "notes_on_the_results": {"notes": ["The relaxed crystal is itself among the listed phases, one from Alexandria.", "No lower state came from starting with parallel or opposed spins."]}, "run_times": {"relaxation_and_ground_state": ["The learned potential PET-MAD, first guess at the structure, which DFT may not use (12 atoms): 12 s on 4 vCPUs (AMD EPYC).", "r²SCAN single point, 9 runs: from 7 s (12 atoms, 144 k-points, light settings) to 54 s (24 atoms, 128 k-points, spin-polarised, light settings) on 4 vCPUs (Intel Xeon), summing to 3.2 min.", "r²SCAN single point (24 atoms, 128 k-points, spin-polarised, light settings): 3 s on one H100 GPU.", "r²SCAN relaxation (12 atoms, 243 k-points, 4 steps): 14 s on 4 vCPUs (Intel Xeon 6975P-C).", "r²SCAN single point with band energies (12 atoms, 243 k-points, bands at 139 k-points): 18 s on 4 vCPUs (Intel Xeon 6975P-C).", "Together these used 16 vCPU-minutes and 3 s of an H100."]}}